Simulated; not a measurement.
{"formula": "Tl4V3F10", "space_group": "I4/mmm", "property": "magnetic ground state among collinear orders", "method": {"name": "r²SCAN+U (U = 1 eV on V)", "program": "dft", "known_error": "On oxides and halides with a U in our tests, it told rightly whether a magnet has a net moment or is an antiferromagnet in 158 of 184, missed measured ordered moments by 0.3 μB on average, and gave an order to 10 of 11 that really have none. Its competing phases and elements may have used any of our builds. Put on one zero, their energies agreed within 0.13 meV per atom in nine of ten, but about one magnetic run in fifty ended in another state."}, "notes": ["The moments are spins alone, and a site's is that within a sphere whose radius is about 0.4 of its atom's shortest bond.", "A label such as V1 counts that element's sites, in the structure's order.", "The values with spin–orbit coupling rest on a further run, with no atom moved and the spins started along c. All the others leave it out.", "In our tests on five chlorides and bromides, the gap in r²SCAN with a U was up to 1.5 eV too narrow. We have tested no fluoride, whose gap may be several eV too narrow.", "With spin–orbit coupling a gap in r²SCAN+U is usually too narrow, so it needn't be nearer the real one than the gap without."], "caution": "Some of these results are doubtful; see the notes after them.", "structure": {"cell": {"a": 4.175, "c": 30.697}, "sites": [["Tl", "4e", 0, 0, 0.2954], ["Tl", "4e", 0, 0, 0.4316], ["V", "2a", 0, 0, 0], ["V", "4e", 0, 0, 0.1371], ["F", "4c", 0, 0.5, 0], ["F", "4e", 0, 0, 0.0683], ["F", "4e", 0, 0, 0.2043], ["F", "8g", 0, 0.5, 0.1374]], "relaxed_in": "r²SCAN+U (U = 1 eV on V)", "starting_structure": "a calculated one from the Alexandria database"}, "values": {"magnetic_order": "antiferromagnetic", "kind_of_order_is_decided_in_this_method": true, "net_moment_μB_per_formula_unit": 0.0, "site_moments_μB": {"V1": [2.27, -2.27], "V2": [2.25, -2.25]}, "with_spin_orbit": {"sizes_of_spin_moments_μB": {"V": 2.25}}, "without_it_on_the_same_k_points": {"sizes_of_spin_moments_μB": {"V": 2.25}}, "list_of_orders": [{"order": "the ground state's order (spins opposed in all of the V1–V1 pairs at 4.18 Å, all of the V2–V2 pairs at 4.18 Å, all of the V1–V2 pairs at 4.21 Å and half of the V2–V2 pairs at 7.53 Å)", "energy_meV_per_magnetic_atom": -25}, {"order": "spins opposed in all of the V1–V1 pairs at 4.18 Å, all of the V2–V2 pairs at 4.18 Å, none of the V1–V2 pairs at 4.21 Å and half of the V2–V2 pairs at 7.53 Å", "energy_meV_per_magnetic_atom": -19.1}, {"order": "spins opposed in half of the V1–V1 pairs at 4.18 Å, half of the V2–V2 pairs at 4.18 Å, all of the V1–V2 pairs at 4.21 Å and half of the V2–V2 pairs at 7.53 Å", "energy_meV_per_magnetic_atom": -15.7}, {"order": "parallel spins", "energy_meV_per_magnetic_atom": 0}]}, "ground_state": {"method": "r²SCAN+U", "program": "dft", "energy_above_hull_meV_per_atom": 12}, "notes_on_the_results": {"notes": ["By their coarse meshes of k-points, the list's energies can be several meV off.", "Spins are opposed in all of the V1–V1 pairs at 4.17 Å and in all of the V2–V2 pairs at 4.17 Å. The pairs that F bridges at over 140° are V–F–V at 4.17 Å (179 to 180°) and 4.21 Å (180°), all opposed.", "This is the lowest state found from ten collinear starts. The list's distances and energies, per V, are from rougher runs with fewer k-points, on the structure relaxed from parallel spins. With the two compared states relaxed and with the full k-points, this state lies 26 meV per V below parallel spins. The list leaves out further states, from −9.5 up.", "The ground state's band edges weren't searched for again with spin–orbit coupling, so its gap with that may be too wide."]}}